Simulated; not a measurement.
{"formula": "Cu5Sc5O13", "space_group": "P1", "property": "relaxed structure and formation energy", "method": {"name": "r²SCAN", "program": "dft", "known_error": "On oxides and halides in our tests, it missed measured formation enthalpies by 0.07 eV per atom and volumes by 1% on average. Its competing phases and elements may have used any of our builds. Put on one zero, their energies agreed within 0.13 meV per atom in nine of ten, but about one magnetic run in fifty ended in another state."}, "notes": ["A learned potential took the relaxation's first steps, and DFT finished it. No distortion of lower symmetry was looked for, except any that an order of spins or orbitals brings, so the crystal may be unstable against one.", "The hull is built from a list of measured and predicted phases of these elements, in the same method. Most of those were relaxed by a learned potential and then loosely by DFT, which in a few left the potential's cell as it was.", "In our tests the cohesive energies of 22 transition metals missed by 0.4 eV per atom on average, and a compound carries its elements' errors in proportion.", "A label such as Cu1 counts that element's sites, in the structure's order.", "The formation energy is relative to fcc Cu, hcp Sc (ferromagnetic in r²SCAN, unlike the real metal; the moments lower that metal by about 40 meV per Sc atom) and O₂ molecules.", "Our list of phases has no other structure of this formula, so none was compared.", "The relaxed crystal is itself among the listed phases, one from the Materials Project.", "r²SCAN can choose the wrong magnetic order, or give one to a crystal that really has none."], "caution": "Some of these results are doubtful; see the notes after them.", "structure": {"cell": {"a": 5.748, "b": 5.948, "c": 8.702, "alpha": 71.32, "beta": 70.71, "gamma": 81.2}, "sites": [["Cu", "1a", 0, 0, 0], ["Cu", "1a", 0.16, 1.0007, 0.6283], ["Cu", "1a", 0.3537, 0.0085, 0.2411], ["Cu", "1a", 0.5577, 1, 0.8449], ["Cu", "1a", 0.7501, 0.0157, 0.4428], ["Sc", "1a", 0.0619, 0.5141, 0.3305], ["Sc", "1a", 0.2613, 0.4582, 0.9442], ["Sc", "1a", 0.4607, 0.5545, 0.524], ["Sc", "1a", 0.6643, 0.5118, 0.1282], ["Sc", "1a", 0.8616, 0.4602, 0.7379], ["O", "1a", 0.1625, 0.67, 0.7115], ["O", "1a", 0.1643, 0.3328, 0.5536], ["O", "1a", 0.2903, 0.0557, 0.0381], ["O", "1a", 0.3415, 0.3321, 0.1846], ["O", "1a", 0.3866, 0.6872, 0.2847], ["O", "1a", 0.4232, 0.9568, 0.446], ["O", "1a", 0.5272, 0.3358, 0.7482], ["O", "1a", 0.5726, 0.6648, 0.8963], ["O", "1a", 0.7424, 0.3426, 0.3713], ["O", "1a", 0.813, 0.6899, 0.4996], ["O", "1a", 0.8956, 0.0486, 0.8035], ["O", "1a", 0.9147, 0.3235, 0.979], ["O", "1a", 0.9911, 0.6703, 0.0928]], "relaxed_in": "r²SCAN", "before_relaxation": {"source": "a calculated one from the Materials Project", "space_group": "P1", "cell": {"a": 5.83, "b": 6.002, "c": 8.806, "alpha": 71.2, "beta": 70.7, "gamma": 80.74}, "sites": [["Cu", "1a", 0, 0, 0], ["Cu", "1a", 0.1647, 0.9958, 0.6211], ["Cu", "1a", 0.3572, 0.0031, 0.2353], ["Cu", "1a", 0.5675, 0.9998, 0.8393], ["Cu", "1a", 0.7662, 0.009, 0.4312], ["Sc", "1a", 0.067, 0.5049, 0.3257], ["Sc", "1a", 0.2695, 0.462, 0.9363], ["Sc", "1a", 0.4677, 0.5473, 0.517], ["Sc", "1a", 0.6709, 0.5079, 0.1229], ["Sc", "1a", 0.8714, 0.4613, 0.7294], ["O", "1a", 0.1702, 0.6632, 0.7054], ["O", "1a", 0.1716, 0.3302, 0.5478], ["O", "1a", 0.2948, 0.0519, 0.0313], ["O", "1a", 0.351, 0.3289, 0.1754], ["O", "1a", 0.3907, 0.6799, 0.2785], ["O", "1a", 0.4296, 0.9479, 0.4393], ["O", "1a", 0.5368, 0.3346, 0.7447], ["O", "1a", 0.5818, 0.6643, 0.8907], ["O", "1a", 0.751, 0.3386, 0.3616], ["O", "1a", 0.8167, 0.6796, 0.4931], ["O", "1a", 0.9029, 0.047, 0.8004], ["O", "1a", 0.9265, 0.3241, 0.9709], ["O", "1a", 0.9971, 0.6693, 0.0863]]}}, "values": {"formation_energy_eV_per_atom": -2.374, "energy_above_hull_meV_per_atom": 59, "cohesive_energy_eV_per_atom": 5.7, "band_gap_eV": 0.24, "gap_is_direct": false, "least_direct_gap_eV": 0.37, "density_g_per_cm3": 4.69, "volume_Å3_per_atom": 11.55, "magnetic_order": "ferrimagnetic", "kind_of_order_is_decided_in_this_method": true, "net_moment_μB_per_formula_unit": 0.0, "dimensions_of_bonding": 3, "is_polar": true, "nearest_neighbours_Å": {"Cu–O": 1.82, "Sc–O": 2.05}, "neighbours": {"Cu1 and Cu4": "4 O at 1.87 to 1.95 Å [CuO₄, with angles of 85 to 167°]", "Cu2 and Cu3": "4 O at 1.82 to 1.87 Å [CuO₄ square, angles 85 to 96°]", "Cu5": "3 O (1 at 1.84, 1 at 1.85 and 1 at 1.95 Å) [CuO₃, flat, with angles of 87, 101 and 171°]", "Sc1 and Sc4": "6 O at 2.05 to 2.19 Å [ScO₆ octahedron, angles 76 to 106°]", "Sc2, Sc3 and Sc5": "7 O at 2.09 to 2.32 Å", "O1, O2, O4, O5, O7, O8, O9, O10, O12 and O13": "1 Cu at 1.82 to 1.91 Å and 3 Sc at 2.05 to 2.25 Å", "O3, O6 and O11": "3 Cu at 1.82 to 1.95 Å and 1 Sc at 2.26 to 2.32 Å"}, "shortest_distances_of_other_pairs_Å": {"Cu–Cu": 3.04, "Cu–Sc": 3.14, "Sc–Sc": 3.27}, "lowest_mixture_of_other_formulas": [{"formula": "Sc2O3", "space_group": "Ia-3", "share_of_atoms": 0.543, "formation_energy_eV_per_atom": -3.857, "structure_is_from": "the Materials Project"}, {"formula": "CuO", "space_group": "C2/c", "share_of_atoms": 0.304, "formation_energy_eV_per_atom": -0.771, "structure_is_from": "the Materials Project"}, {"formula": "Cu3O4", "space_group": "P2_1/c", "share_of_atoms": 0.152, "formation_energy_eV_per_atom": -0.668, "structure_is_by_analogy": true}], "energy_above_that_mixture_meV_per_atom": 59}, "notes_on_the_results": {"notes": ["Through their 4 O, Cu1 to Cu4 each share edges with 2 Sc, and corners with 4 Cu (Cu–O–Cu 104 to 129°) and 4 Sc. Through its 3 O, Cu5 shares an edge with 1 Sc, and corners with 2 Cu (Cu–O–Cu 117 to 120°) and 5 Sc. Through their 6 O, Sc1 and Sc4 each share edges with 6 Sc, and corners with 6 Cu. Through their 7 O, Sc2, Sc3 and Sc5 each share edges with 3 Cu and 6 Sc, and corners with 3 Cu.", "The band gap is indirect, from the zone-boundary point k = (0.5, 0.5, 0) to Γ. Both edges of the gap belong to the spin of the positive moments. The least direct gap within one spin lies at a point near k = (0.39, −0.33, 0.02). Here k is in the reciprocal axes of the conventional cell.", "Without a U, the gap in r²SCAN of a compound with moments on an open d shell can be several times too narrow."]}, "run_times": {"relaxation_and_ground_state": ["The learned potential PET-MAD, first guess at the structure, which DFT may not use (23 atoms): 13 s on 4 vCPUs (AMD EPYC).", "r²SCAN single point, 51 runs: from 18 s (23 atoms, 120 k-points, light settings) to 5.9 min (46 atoms, 216 k-points, spin-polarised) on 16 vCPUs, summing to 58 min.", "r²SCAN relaxation, 3 runs (spin-polarised): from 48 s (23 atoms, 75 k-points, 5 steps) to 1.7 min (46 atoms, 40 k-points, 5 steps) on 16 vCPUs (AMD EPYC), summing to 3.5 min.", "r²SCAN single point with band energies, 3 runs (23 atoms, 432 k-points, spin-polarised): from 2.4 min (bands at 44 k-points) to 3.8 min (bands at 286 k-points) on 16 vCPUs (AMD EPYC), summing to 8.6 min.", "Together these used 19 vCPU-hours."]}}